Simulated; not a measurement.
{"formula": "ScRu", "space_group": "Pm-3m", "property": "relaxed structure and ground state", "method": {"name": "r²SCAN0", "program": "dft", "in_general": "The crystal is relaxed with density functional theory in a plane-wave PAW code, using r²SCAN0, a hybrid of r²SCAN with a quarter of exact exchange, with spin. DFT starts from a learned potential's guess (PET-MAD or PET-OMat) where that lies near the starting structure, and from the starting structure too where the guess goes far. A few collinear magnetic orders are tried wherever a moment survives, and the relaxation keeps the starting symmetry unless such an order lowers it. All this is at 0 K, for perfectly ordered crystals, without zero-point energy, spin–orbit coupling, a Hubbard U or long-range dispersion forces. Here r²SCAN relaxes each crystal first and searches its magnetic orders. r²SCAN0 then relaxes it again on a coarser k-mesh, and its energy is corrected to the usual mesh by the change that r²SCAN shows between the two. In HSE06, where we tested it, that leaves an error of about 2 meV per atom in an insulator, and up to 20 in a metal. Where both functionals give a crystal no moments and a gap of over 0.15 eV, and r²SCAN shows that the coarser mesh displaces its structure, that is corrected in the same way."}, "notes": ["r²SCAN0 began from r²SCAN's result, and ran on a coarser k-mesh. Its energy is corrected to the usual mesh by the change that r²SCAN shows between the two, which in a metal leaves it uncertain by 5 to 20 meV per atom."], "values": {"volume_Å3_per_atom": 16.12, "density_g_per_cm3": 7.52, "formation_energy_eV_per_atom": -0.737, "band_gap_eV": 0.0, "magnetic_order": "none"}, "structure": {"cell": {"a": 3.183}, "sites": [["Sc", "1a", 0, 0, 0], ["Ru", "1b", 0.5, 0.5, 0.5]], "relaxed_in": "r²SCAN0", "starting_structure": "a measured one from the Crystallography Open Database", "before_relaxation": {"space_group": "Pm-3m", "cell": {"a": 3.203}, "sites": [["Sc", "1a", 0, 0, 0], ["Ru", "1b", 0.5, 0.5, 0.5]]}}, "measured": ["Measured at an unlisted temperature: a = 3.203 Å (Transactions of the Metallurgical Society of AIME 224, 1082, 1962; COD 1523180). The relaxed volume is 1.9% smaller."], "notes_on_the_results": {"notes": ["Relaxed ScRu: space group Pm-3m, 2 atoms in the primitive cell, 16.12 Å³ per atom, 7.52 g/cm³", "Neighbours: Sc has 8 Ru at 2.76 Å and 6 Sc at 3.18 Å. Ru has 8 Sc at 2.76 Å and 6 Ru at 3.18 Å.", "Formation energy: −0.737 eV per atom, from hcp Sc (space group P6_3/mmc, ferromagnetic in the lowest state that our search found in r²SCAN0, unlike the real metal) and hcp Ru (space group P6_3/mmc).", "Magnetism: no moments. No lower state with moments came from a search in r²SCAN, or from a start with high spins in r²SCAN0.", "r²SCAN had relaxed the crystal to 16.28 Å³ per atom.", "Band gap (r²SCAN0): none, so it is a metal."]}, "run_times": {"this_calculation": ["r²SCAN single point, 11 runs: from 1 s (2 atoms, 1,372 k-points) to 30 s (4 atoms, 1,024 k-points, spin-polarised, light settings) on 4 vCPUs, summing to 85 s.", "r²SCAN relaxation, 2 runs (2 atoms, 4 steps): 7 s (2,916 k-points) and 19 s (6,912 k-points) on 4 vCPUs (Intel Xeon).", "r²SCAN0 single point, 3 runs (2 atoms, 1,372 k-points): from 24 s to 99 s (spin-polarised) on 16 vCPUs, summing to 3.6 min.", "r²SCAN0 relaxation (2 atoms, 1,372 k-points, 4 steps): 88 s on 16 vCPUs (AMD EPYC).", "Together these used 88 vCPU-minutes."]}}